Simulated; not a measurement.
{"formula": "VMo3Se8", "space_group": "P-6m2", "property": "lattice thermal conductivity", "of": {"temperature_K": 600}, "method": {"name": "the phonons' Boltzmann equation with three-phonon, four-phonon and isotope scattering but none by electrons or spins, and wave-like tunnelling between branches, on forces from r²SCAN+rVV10", "program": "The DFT code, phono3py 4.13 and FourPhonon 1.3, with our own scripts for the force constants", "known_error": "In our test of r²SCAN+rVV10 near 300 K on 14 crystals of layers or chains, and none of molecules, it was typically a factor of 1.4 from the measured value, and mostly too high. None of those was a metal or a magnet, or held hydrogen."}, "notes": ["The conductivity is a mean over directions, for the perfect lattice as it is at 0 K, whether or not that survives to this temperature.", "The force constants were fitted to the forces in 90 randomly displaced supercells, without the long-range forces of Born charges, which need a gap.", "Across weak bonds the value is the least sure: in three layered crystals, other random supercells moved it by 11 to 24%, and the ratio of the best direction to the worst by up to 37%.", "The forces are those of the ferromagnetic state that was calculated, at 0 K. Heat that the spins carry is left out, and so is their scattering of phonons. That scattering would lower the lattice's part, above all where the spins are disordered.", "The strongest bonds set the cubic forces' share, which says little of a loosely held atom.", "The carriers' medians are weighted by the heat that each mode carries, and that of the free path needn't be the product of the other two. These medians follow whichever modes still carry the heat, so more scattering can raise them.", "The carriers' speed along a direction is only its part that way, and the figures that name no direction are of the mean.", "Branches are counted from the lowest at each wavevector.", "The phonons' mesh has 675 wavevectors, and a listed mode's share of the heat is that of all its equivalent wavevectors together. The modes nearest Γ also stand for the longer waves that the mesh misses, so their shares, and those of the lowest frequencies, depend on the mesh.", "The grains' walls are taken to scatter every phonon. The values by axis within one grain include tunnelling.", "The crystal is taken as perfectly ordered, and any mixing of its elements on one kind of site, as in a solid solution, would usually lower the conductivity, and greatly if their masses differ widely.", "An element's sites are numbered in the order in which the structure lists them.", "The heat capacity and the diffusivity too are the vibrations' alone.", "The supercells' electrons are smeared by 0.2 eV, which weakens any anomaly that comes from the Fermi surface.", "Wavevectors q are in the reciprocal axes of the conventional cell.", "The remaining notes are on the crystal's structure and ground state.", "r²SCAN+rVV10 can give a metal moments that are too large, or that the real one lacks, and can choose the wrong order."], "caution": "Some of these results are doubtful; see the notes after them.", "structure": {"cell": {"a": 3.315, "c": 26.051}, "sites": [["V", "1a", 0, 0, 0], ["Mo", "1d", "1/3", "2/3", 0.5], ["Mo", "2g", 0, 0, 0.2496], ["Se", "2g", 0, 0, 0.4365], ["Se", "2h", "1/3", "2/3", 0.0609], ["Se", "2i", "2/3", "1/3", 0.1862], ["Se", "2i", "2/3", "1/3", 0.3131]], "relaxed_in": "r²SCAN+rVV10", "starting_structure": "a calculated one, made by putting other elements into a structure from the Materials Project or the Crystallography Open Database and relaxing it with the learned potential PET-OMat"}, "values": {"conductivity_W_per_m_K": 14, "conductivity_by_axis_W_per_m_K": {"a": 21, "b": 21, "c": 0.67}, "isotopically_pure_conductivity_W_per_m_K": 15, "conductivity_in_100_nm_grains_W_per_m_K": 8.8, "conductivity_by_axis_within_one_100_nm_grain_W_per_m_K": {"a": 13, "b": 13, "c": 0.35}, "frequency_below_which_heat_is_carried_in_100_nm_grains_cm-1": {"50%": 81, "90%": 137}, "percent_of_heat_by_the_lowest_three_branches_in_100_nm_grains": 25, "lattice_thermal_diffusivity_mm2_per_s": 7.3, "isochoric_heat_capacity_MJ_per_m3_K": 1.96, "heat_carriers": {"median_free_path_nm": 50, "median_speed_km_per_s": 2.8, "median_lifetime_ps": 12, "percent_of_heat_capacity_that_carries_half_the_heat": 3.4}, "heat_carriers_along_the_best_direction": {"median_speed_km_per_s": 2.5, "median_lifetime_ps": 12, "percent_of_heat_capacity_that_carries_half_the_heat": 2.0}, "heat_carriers_along_the_worst_direction": {"median_speed_km_per_s": 1.6, "median_lifetime_ps": 41, "percent_of_heat_capacity_that_carries_half_the_heat": 0.08}, "frequency_below_which_heat_is_carried_cm-1": {"50%": 67, "90%": 126}, "percent_of_heat_by_frequency_cm-1": {"0 to 40": 17, "40 to 60": 26, "60 to 80": 18, "80 to 100": 14, "100 to 120": 10, "120 to 140": 8, "140 to 160": 3, "over 160": 3}, "percent_of_heat_by_branch": {"1": 8, "2": 9, "3": 8, "4": 6, "5": 6, "6": 7, "7 to 36": 55}, "modes_that_carry_the_most_heat": [{"branch": 9, "at": "q = (1/15, 0, 1/3)", "equivalent_wavevectors": 12, "frequency_cm-1": 40, "speed_km_per_s": 5.0, "lifetime_ps": 60, "percent_of_heat": 5.7}, {"branch": 9, "at": "q = (1/15, 0, 0)", "equivalent_wavevectors": 6, "frequency_cm-1": 40, "speed_km_per_s": 5.0, "lifetime_ps": 72, "percent_of_heat": 4.2}, {"branch": 10, "at": "q = (1/15, 0, 1/3)", "equivalent_wavevectors": 12, "frequency_cm-1": 42, "speed_km_per_s": 4.7, "lifetime_ps": 39, "percent_of_heat": 2.3}, {"branch": 3, "at": "q = (1/15, 0, 1/3)", "equivalent_wavevectors": 12, "frequency_cm-1": 25, "speed_km_per_s": 2.9, "lifetime_ps": 58, "percent_of_heat": 1.9}, {"branch": 2, "at": "q = (1/15, 0, 0)", "equivalent_wavevectors": 6, "frequency_cm-1": 24, "speed_km_per_s": 3.0, "lifetime_ps": 72, "percent_of_heat": 1.4}, {"branch": 12, "at": "q = (1/15, 0, 1/3)", "equivalent_wavevectors": 12, "frequency_cm-1": 46, "speed_km_per_s": 4.3, "lifetime_ps": 25, "percent_of_heat": 1.4}, {"branch": 11, "at": "q = (1/15, 0, 1/3)", "equivalent_wavevectors": 12, "frequency_cm-1": 44, "speed_km_per_s": 4.2, "lifetime_ps": 22, "percent_of_heat": 1.3}, {"branch": 4, "at": "q = (1/15, 0, 1/3)", "equivalent_wavevectors": 12, "frequency_cm-1": 26, "speed_km_per_s": 2.8, "lifetime_ps": 44, "percent_of_heat": 0.9}], "heat_capacity_weighted_anharmonic_linewidth_percent_of_frequency": 0.97, "cubic_forces_at_classical_thermal_displacements_percent_of_harmonic": 18, "four_phonon_percent_of_heat_carrying_phonons_scattering": 4, "tunnelling_percent_of_conductivity": 0}, "ground_state": {"method": "r²SCAN+rVV10", "program": "dft", "energy_above_hull_meV_per_atom": 3, "magnetic_order": "ferromagnetic", "kind_of_order_is_decided_in_this_method": false}, "notes_on_the_results": {"notes": ["In r²SCAN+rVV10 the crystal has no gap, or one of under 0.1 eV. Heat that electrons carry, which is most of a good metal's, is left out, and so is their scattering of phonons. In our test, InAs, InSb and black phosphorus, whose calculated gaps are under 0.1 eV, came within 13% of their measured conductivities. Cu, TiC and θ-TaN came within 15% of the lattice's part in published calculations that have that scattering, but W was 4 times as high. Al was about 2 to 3.5 times as high as published even without it. TiN, HfN, TaC and NbC, which were checked for their high values, were 4 to 9 times as high as published lattice parts.", "The conductivity would be 5% higher without four-phonon scattering, and 18% lower in the relaxation-time approximation.", "Our own correction for the longest sound waves, which phono3py's mesh samples poorly, gives 7% of the conductivity.", "By the fitted force constants, the lowest optical mode at Γ is 16 cm⁻¹, moving the atoms mostly perpendicular to c, with 62% of its kinetic energy on Se (31% on Se3 and 31% on Se4) and 38% on Mo (38% on Mo2); and the lowest mode of the waves that double the cell, at A, is 8 cm⁻¹, moving the atoms mostly perpendicular to c, with 62% of its kinetic energy on Se (27% on Se1 and 18% on Se4) and 38% on Mo (21% on Mo2 and 17% on Mo1). Under 40 cm⁻¹ the fit can be off by tens of cm⁻¹, and can hide a weak instability. A mode can be low because its atoms are heavy, so these shares needn't show which atom is held most loosely.", "In its harmonic spectrum, by frozen waves, a mode at Γ or on the zone's boundary is too soft, beside the calculation's noise, to be sure of its frequency or that it's real.", "The remaining notes are on the crystal's structure and ground state.", "The magnetic order is undecided, since the lowest states are too close to rank with confidence.", "The V ions lie on a symmetry axis and, by a rough count from the net moment, may have their d level partly filled, and no run started from a Jahn–Teller distortion that alternates from ion to ion. So r²SCAN+rVV10 could have missed a gap that needs such a distortion, or an order of the orbitals or charges.", "The ground state's bands, in r²SCAN+rVV10, touch or overlap only slightly, and that functional can close a real gap."]}, "run_times": {"this_property": ["Drawing of randomly displaced supercells: 1 s on 4 vCPUs (AMD EPYC).", "r²SCAN+rVV10 single point, 94 runs (spin-polarised): from 36 s (36 atoms, 24 k-points) to 3.1 min (60 atoms, 48 k-points) on 16 vCPUs (AMD EPYC), summing to 2.0 h.", "phono3py and FourPhonon, phonon Boltzmann transport with three-phonon scattering and randomly sampled four-phonon processes, after a fit of force constants to given forces (12 atoms, 675 three-phonon q-points): 4.3 min on 16 vCPUs (AMD EPYC).", "Together these used 34 vCPU-hours."]}}